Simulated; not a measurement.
{"formula": "Zr3Au5", "space_group": "P4/mmm", "property": "Bader charges", "method": {"name": "r²SCAN, with Bader's analysis of the density", "program": "our DFT code", "known_error": "In our tests on over 100 crystals, our DFT code's and VASP's mean charges of an element differed by 0.01 e in the median, and by about 0.3 e at most, in perchlorates, where our DFT code's match a calculation with all the electrons."}, "notes": ["Sites are numbered by element in the order of the structure's list, and are given only where an element's atoms differ by 0.05 e or more.", "A Bader charge is not an oxidation state: in a salt it's usually smaller, and in an alloy it also counts how the atoms share the space.", "Our own script averages the atoms' charges, and gives any maximum of the density on a bond between two like atoms of a non-metal or metalloid to those atoms.", "Electrons between the atoms, as in an electride, count as an atom's unless the density has a maximum there.", "The values leave out spin–orbit coupling."], "caution": "The crystal's structure or ground state is in some doubt; see the notes after the results.", "values": {"mean_charges_e": {"Zr": 1.73, "Au": -1.04}, "charges_of_unlike_sites_e": {"Zr1": 1.78, "Zr2": 1.7, "Au1": -1.51, "Au2": -0.94, "Au3": -0.9}, "mean_basin_volumes_Å3": {"Zr": 13.9, "Au": 22.2}}, "structure": {"cell": {"a": 3.555, "c": 12.084}, "sites": [["Zr", "1a", 0, 0, 0], ["Zr", "2h", 0.5, 0.5, 0.3648], ["Au", "1b", 0, 0, 0.5], ["Au", "2g", 0, 0, 0.2446], ["Au", "2h", 0.5, 0.5, 0.1223]], "relaxed_in": "r²SCAN", "starting_structure": "a calculated one from the Alexandria database"}, "ground_state": {"method": "r²SCAN", "program": "our DFT code", "energy_above_hull_meV_per_atom": 37, "magnetic_order": "ferrimagnetic", "kind_of_order_is_decided_in_this_method": false}, "notes_on_the_results": {"notes": ["The remaining notes are on the crystal's structure and ground state.", "The magnetic order is undecided, since the lowest states are too close to rank with confidence. DFT often gives a metal weak moments that the real one lacks, so this one's may not be real."]}, "run_times": {"this_property": ["Our DFT code, r²SCAN single point with Bader charges (8 atoms, 576 k-points, spin-polarised): 88 s on 4 vCPUs (AMD EPYC)."]}}